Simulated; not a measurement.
{"formula": "Sr3Mg4In4", "space_group": "Immm", "property": "surface energy and work function", "of": {"face": "(1 0 0)", "termination": "Sr3Mg4In4, with Sr3Mg4In4 at 2.44 Å beneath it as cut"}, "method": {"name": "r²SCAN on a slab", "program": "dft", "known_error": "In our r²SCAN tests, work functions were 0.2 eV too low on average and up to 0.7 (37 faces of 16 crystals), and five elements' mean surface energies within 21% of measurement; compounds' are untested."}, "notes": ["The surface stress is rough: in our test on one face of a metal, it went from 0.8 to 1.9 N/m with the mesh and the thickness.", "The cut breaks 12.1 Sr–In (3.51 to 3.55 Å), 12.1 Sr–Mg (3.59 to 4.03 Å), 6.0 Mg–In (2.98 Å) and 3.0 Mg–Mg (3.63 Å) bonds per nm², for the two new faces together.", "The slab is bare and stoichiometric. A learned potential (PET-OMat) chose its cut and starting positions, from which r²SCAN relaxed it. A reconstruction may have been missed, and no other thickness was tried."], "values": {"surface_energy_J_per_m2": 0.79, "work_function_eV": 3.49, "tensile_surface_stress_averaged_over_directions_N_per_m": 0.4, "outer_atoms_move_out_from_slab_middle_A": {"In": {"least": -0.29, "greatest": 0.14}, "Mg": -0.11, "Sr": {"least": -0.18, "greatest": 0.03}}}, "structure": {"cell": {"a": 4.87, "b": 8.136, "c": 16.284}, "sites": [["Sr", "2a", 0, 0, 0], ["Sr", "4j", 0.5, 0, 0.3747], ["Mg", "8l", 0, 0.3096, 0.3272], ["In", "4h", 0, 0.1829, 0.5], ["In", "4i", 0, 0, 0.2193]], "relaxed_in": "r²SCAN", "starting_structure": "a calculated one from the Alexandria database", "slab": {"atoms": 55, "thickness_A": 12.2, "surface_cell": {"a": 8.14, "b": 16.28, "gamma": 90.0}}}, "ground_state": {"method": "r²SCAN", "program": "dft", "energy_above_hull_meV_per_atom": 13, "magnetic_order": "none"}, "run_times": {"this_property": ["The learned potential PET-OMat, first guess at the structure, which DFT may not use (11 atoms): 9 s on 4 vCPUs (Intel Xeon).", "The learned potential PET-OMat, screening and relaxations of candidate slabs, 3 runs (at most 112 atoms): from 42 s (1 face) to 5.1 min (13 faces) on 16 vCPUs (Intel Xeon), summing to 6.6 min.", "r²SCAN relaxation in a fixed cell, 4 runs (cell with vacuum): from 29 s (22 atoms, 40 k-points, 4 steps) to 85 s (44 atoms, 16 k-points, 5 steps) on 16 vCPUs (AMD EPYC), summing to 3.3 min.", "r²SCAN single point, 7 runs: from 30 s (11 atoms, 660 k-points) to 62 s (11 atoms, 756 k-points) on 16 vCPUs, summing to 5.8 min.", "Together these used 4.2 vCPU-hours.", "These runs were for 4 cuts of its faces together."]}}